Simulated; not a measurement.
{"formula": "GaTaBr6", "space_group": "C2/m", "property": "Bader charges", "method": {"name": "r²SCAN+rVV10, with Bader's analysis of the density", "program": "our DFT code", "known_error": "In our tests on over 100 crystals, our DFT code's and VASP's mean charges of an element differed by 0.01 e in the median, and by about 0.3 e at most, in perchlorates, where our DFT code's match a calculation with all the electrons."}, "notes": ["A Bader charge is not an oxidation state: in a salt it's usually smaller, and in an alloy it also counts how the atoms share the space.", "Our own script averages the atoms' charges, and gives any maximum of the density on a bond between two like atoms of a non-metal or metalloid to those atoms.", "The values leave out spin–orbit coupling."], "caution": "The crystal's structure or ground state is in some doubt; see the notes after the results.", "values": {"mean_charges_e": {"Ga": 0.77, "Ta": 2.26, "Br": -0.5}, "mean_basin_volumes_Å3": {"Ga": 20.8, "Ta": 12.3, "Br": 35.8}}, "structure": {"cell": {"a": 6.946, "b": 11.088, "c": 6.785, "beta": 107.55}, "sites": [["Ga", "2a", 0, 0, 0], ["Ta", "2d", 0, 0.5, 0.5], ["Br", "4i", 0.2623, 0, 0.7144], ["Br", "8j", 0.2108, 0.3392, 0.731]], "relaxed_in": "r²SCAN+rVV10", "starting_structure": "a calculated one from the Alexandria database"}, "ground_state": {"method": "r²SCAN+rVV10", "program": "our DFT code", "energy_above_hull_meV_per_atom": 73, "magnetic_order": "none"}, "notes_on_the_results": {"notes": ["The remaining notes are on the crystal's structure and ground state.", "At its size, the gap in r²SCAN+rVV10 is typically 20 to 40% too narrow, by our tests, and can be under half the real one."]}, "run_times": {"this_property": ["Our DFT code, r²SCAN+rVV10 single point with Bader charges (8 atoms, 180 k-points): 51 s on 4 vCPUs (Intel Xeon)."]}}